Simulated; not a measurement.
{"property": "hyperfine couplings of a paramagnetic defect, as ESR and ENDOR would see them", "host": "β-Si₃N₄", "formula": "Si3N4", "defect": "C on a site of Si next to a vacancy of N", "symbol": "C_Si–v_N", "charge": 0, "spin_S": "1/2", "lies_on": "site 1 of N's 2 kinds (3 Si at a mean 1.73 Å in the crystal)", "method": "Every coupling is calculated by DFT, and not measured, in the plane-wave PAW program VASP 6.6.1 (a patched build), with the tensors as in Szász, Hornos, Marsman and Gali (Phys. Rev. B 88, 075202). Each is under its method's name: the screened hybrid HSE06; DD-PBE0, an unscreened hybrid with a share of 1/ε∞ = 0.248 of exact exchange (with ε∞ from r²SCAN in our DFT code); the meta-GGA r²SCAN; or the GGA PBEsol. With less exact exchange a trapped carrier tends to spread further. The cell has 168 sites, on r²SCAN's lattice from our DFT code, with the Γ point alone, a cutoff of 400 eV and the PAW files C, N and Si_GW. The starting structure and the spin came from an earlier search over sites, shapes and spins, in r²SCAN and HSE06 in our DFT code. HSE06 relaxed it at that spin, aiming at forces under 0.05 eV/Å. Each method was then made self-consistent at that one structure and spin, from HSE06's orbitals. The contact term includes VASP's perturbative term for the core's polarisation at C and N, which VASP finds with a GGA's potential in every method. It leaves out the frozen core's polarisation at Si. The calculation is scalar-relativistic, with no spin–orbit coupling, and so has no g shift and no orbital term. It has no vibrations either. Nuclear spins, moments and abundances are from EasySpin's table, after Stone (IAEA INDC(NDS)-0658 and 0650).", "lab_check": "For nuclei other than transition-metal guests' own, the method passed its check against 73 measured couplings of 45 centres: HSE06's median error in a coupling's size was 7%, with 65 within 30%. DD-PBE0's was 7%, r²SCAN's 10% and PBEsol's 19%. HSE06's median error in 16 measured quadrupole couplings' sizes was 8%, and 58 of 71 centres had the point group of their source's model. Signs weren't checked, and many of the measured values were read from abstracts or from others' tables. Another 8 measured centres have no finished calculation.", "known_error": "In tests in HSE06 on a few centres, the largest coupling of the atom with the most spin changed by up to 7% in a cell twice as large (5 centres, in SiC, AlN, Si₃N₄ and HfO₂), by up to 3% with a higher cutoff and finer grids (9 centres), and by under 1% when relaxed further (10). In the first two of those tests, weaker couplings changed by up to 11% and 6%. All of those were at the Γ point. For five more centres in smaller cells of InGaZnO₄, In₂O₃ and ZnO, three of them at a mean-value point, the higher cutoff and finer grids changed none by over 4%. In narrower gaps the spin reaches further, and the errors are larger: for Se⁺ in Si, in PBEsol, 512 sites on a mesh changed the nearest Si's coupling by about 20%, and a weaker one by over a factor of two. Each PAW file was tested on a few small radicals or free ions, against all-electron X2C in PySCF in the same functional, with the coupling's operator by our own code. Each isotope below has VASP's error in a for the worst test with s-like spin, and for the worst with pure p or d spin, whose a comes from polarisation alone, where there was such a test. Those errors are percentages of the all-electron HSE06 value, and a positive one lies on the side away from zero. With p or d spin, much of r²SCAN's and PBEsol's difference from HSE06 in a is this error in the core's treatment, so b and the atoms' spins compare the functionals more fairly. The field gradients weren't tested in that way. Quadrupole couplings of B, Zn, Ga, Ge and In may be somewhat off. Searching 61 defects again, with three times the random moves, found a lower state at 7 of their 183 stable charges (4%).", "definitions": "Couplings are for H = S·A·I, with the state's whole spin S, and include the sign of the isotope's magnetic moment. The isotropic part a is the contact term. The axial part b is half of the dipolar principal value of largest size, so an axial tensor has a + 2b along its axis and a − b across it. At g = 2, 28.0 MHz splits a line by 1 mT. Vzz is the electric field gradient's principal value of largest size, and η is |Vxx − Vyy|/|Vzz|. In the methods other than HSE06, b and Vzz are from the principal values whose axes lie nearest to HSE06's. An atom's spin is the net spin, in electrons, of all the space that is nearer to it than to any other atom, so a vacancy's is shared among its neighbours. The parts by angular momentum are those within its PAW sphere, which misses much of a diffuse orbital and can take in some of a neighbour's. Places are in Å from the defect's middle. They and the axes are in the Cartesian frame of the primitive cell below. A small v is a vacancy.", "structure_in_HSE06": {"in_words": "One C lies 0.46 Å from a 4-fold site of Si, with 3 N at 1.45 to 1.46 Å. A 3-fold site of N is empty, 2.19 Å from the C.", "atoms_as_element_x_y_z_spin": ["C -0.10 -1.09 0.00 0.62", "N 1.32 -1.40 0.00 0.09", "N -0.80 -1.26 1.27 0.05", "N -0.80 -1.26 -1.27 0.05", "Si -1.06 2.11 0.00 0.01", "Si 1.49 1.79 0.00 0.01"]}, "spin_on_all_atoms_by_element": {"HSE06": {"C": 0.62, "N": 0.25, "Si": 0.12}, "DD-PBE0": {"C": 0.62, "N": 0.25, "Si": 0.12}, "r²SCAN": {"C": 0.63, "N": 0.24, "Si": 0.13}, "PBEsol": {"C": 0.55, "N": 0.29, "Si": 0.16}}, "isotopes": {"¹³C": {"I": "1/2", "γ/2π_MHz/T": 10.708, "natural_abundance_percent": 1.07, "tests_on_radicals": {"with s-like spin": {"all_electron_a_in_HSE06_MHz": 288, "VASP's_error_percent": {"HSE06": 1, "r²SCAN": 9, "PBEsol": 5}}, "with pure p spin": {"all_electron_a_in_HSE06_MHz": 83.2, "VASP's_error_percent": {"HSE06": 5, "r²SCAN": 40, "PBEsol": 19}}, "VASP's_error_in_b_in_HSE06_percent": 3}}, "²⁹Si": {"I": "1/2", "γ/2π_MHz/T": -8.465, "natural_abundance_percent": 4.6832, "tests_on_radicals": {"with s-like spin": {"all_electron_a_in_HSE06_MHz": -416, "VASP's_error_percent": {"HSE06": 1, "r²SCAN": -5, "PBEsol": 2}}, "with pure p spin": {"all_electron_a_in_HSE06_MHz": -145, "VASP's_error_percent": {"HSE06": 3, "r²SCAN": -15, "PBEsol": 8}}, "VASP's_error_in_b_in_HSE06_percent": -1}}, "¹⁴N": {"I": "1", "γ/2π_MHz/T": 3.078, "Q_barn": 0.02044, "natural_abundance_percent": 99.632, "tests_on_radicals": {"with s-like spin": {"all_electron_a_in_HSE06_MHz": 127, "VASP's_error_percent": {"HSE06": 2, "r²SCAN": 13, "PBEsol": 5}}, "with pure p spin": {"all_electron_a_in_HSE06_MHz": 26.2, "VASP's_error_percent": {"HSE06": 6, "r²SCAN": 67, "PBEsol": 22}}, "VASP's_error_in_b_in_HSE06_percent": 3}}}, "about_the_shells": "No symmetry was imposed on the runs. The approximate point group has those of the crystal's operations that keep the nearby atoms within 0.07 Å (0.2 Å in a flexible network, if its bonds match), and the main spins and their couplings within 15%, in HSE06 or on a mesh if one was run. Spins and tensors are averaged over it, since the supercell and its k-point often have less symmetry than the defect. Where they split like nuclei by more than that, the group found is too low. A shell is the nuclei of one element that lie about as far from the defect's middle and whose principal values match within about 5% of the largest, by symmetry or by chance. Its values are their mean, and its place, neighbours and axis are those of one of them. Only the defect's own atoms, those with the most spin and the most strongly coupled are given, and none that lies nearly as close to the defect's image in the next cell. The values are for one frozen structure, whose spin can be gathered on fewer atoms than ESR finds. A real centre that hops or tunnels between like distortions shows their average, and one on another of the host's sites may differ.", "approximate_point_group": "Cs", "shells": [{"nucleus": "¹³C", "count": 1, "role": "the defect's own and the one with the most spin in HSE06", "place_Å": "-0.10 -1.09 0.00", "neighbours": "3 N at 1.45 to 1.46 Å", "spin_on_each_atom": {"HSE06": 0.624, "DD-PBE0": 0.625, "r²SCAN": 0.63, "PBEsol": 0.549}, "spin_in_its_sphere_in_HSE06": {"s": 0.046, "p": 0.359}, "isotropic_a_MHz": {"HSE06": 252, "DD-PBE0": 251, "r²SCAN": 302, "PBEsol": 195}, "core's_part_of_a_in_HSE06_MHz": -80.4, "axial_b_MHz": {"HSE06": 70.0, "DD-PBE0": 70.2, "r²SCAN": 73.5, "PBEsol": 61.1}, "principal_values_in_HSE06_MHz": [392, 182, 181], "axis_of_b_in_HSE06": "0.11 0.99 0.00"}, {"nucleus": "²⁹Si", "count": 2, "place_Å": "-2.29 -2.17 -1.41", "from_the_nearest_atom_with_the_most_spin_Å": 2.83, "neighbours": "4 N at 1.72 to 1.76 Å", "spin_on_each_atom": {"HSE06": 0.017, "DD-PBE0": 0.017, "r²SCAN": 0.018, "PBEsol": 0.019}, "spin_in_its_sphere_in_HSE06": {"s": 0.004, "p": 0.005, "d": 0.004}, "isotropic_a_MHz": {"HSE06": -41.4, "DD-PBE0": -41.3, "r²SCAN": -44.5, "PBEsol": -49.1}, "axial_b_MHz": {"HSE06": -2.41, "DD-PBE0": -2.42, "r²SCAN": -2.52, "PBEsol": -2.34}, "principal_values_in_HSE06_MHz": [-46.2, -39.2, -38.8], "axis_of_b_in_HSE06": "1.00 0.04 -0.07"}, {"nucleus": "¹⁴N", "count": 1, "place_Å": "1.32 -1.40 0.00", "from_the_nearest_atom_with_the_most_spin_Å": 1.45, "neighbours": "1 C at 1.45 Å and 2 Si at 1.76 Å", "spin_on_each_atom": {"HSE06": 0.088, "DD-PBE0": 0.087, "r²SCAN": 0.083, "PBEsol": 0.095}, "spin_in_its_sphere_in_HSE06": {"s": 0.007, "p": 0.04}, "isotropic_a_MHz": {"HSE06": 20.4, "DD-PBE0": 20.2, "r²SCAN": 23.8, "PBEsol": 20.4}, "core's_part_of_a_in_HSE06_MHz": -3.14, "axial_b_MHz": {"HSE06": 4.35, "DD-PBE0": 4.36, "r²SCAN": 4.26, "PBEsol": 4.25}, "principal_values_in_HSE06_MHz": [29.1, 16.1, 15.9], "axis_of_b_in_HSE06": "-0.06 1.00 0.00", "quadrupole_coupling_eQVzz/h_MHz": {"HSE06": -3.21, "DD-PBE0": -3.22, "r²SCAN": -3.2, "PBEsol": -2.93}, "η_in_HSE06": 0.92}, {"nucleus": "²⁹Si", "count": 2, "place_Å": "-0.10 -0.65 -2.79", "from_the_nearest_atom_with_the_most_spin_Å": 2.83, "neighbours": "4 N at 1.72 to 1.78 Å", "spin_on_each_atom": {"HSE06": 0.012, "DD-PBE0": 0.012, "r²SCAN": 0.012, "PBEsol": 0.014}, "spin_in_its_sphere_in_HSE06": {"s": 0.002, "p": 0.003, "d": 0.002}, "isotropic_a_MHz": {"HSE06": -21.8, "DD-PBE0": -21.9, "r²SCAN": -23.5, "PBEsol": -29.4}, "axial_b_MHz": {"HSE06": -1.64, "DD-PBE0": -1.65, "r²SCAN": -1.7, "PBEsol": -1.76}, "principal_values_in_HSE06_MHz": [-25.1, -20.7, -19.7], "axis_of_b_in_HSE06": "-0.56 0.26 0.79"}, {"nucleus": "²⁹Si", "count": 1, "place_Å": "-1.06 2.11 0.00", "from_the_nearest_atom_with_the_most_spin_Å": 3.34, "neighbours": "3 N at 1.76 to 1.79 Å", "spin_on_each_atom": {"HSE06": 0.013, "DD-PBE0": 0.013, "r²SCAN": 0.014, "PBEsol": 0.018}, "spin_in_its_sphere_in_HSE06": {"s": 0.002, "p": 0.003, "d": 0.001}, "isotropic_a_MHz": {"HSE06": -19.9, "DD-PBE0": -20.1, "r²SCAN": -21.4, "PBEsol": -23.1}, "axial_b_MHz": {"HSE06": -1.45, "DD-PBE0": -1.46, "r²SCAN": -1.65, "PBEsol": -1.54}, "principal_values_in_HSE06_MHz": [-22.8, -18.5, -18.4], "axis_of_b_in_HSE06": "1.00 0.07 0.00"}, {"nucleus": "²⁹Si", "count": 1, "place_Å": "1.49 1.79 0.00", "from_the_nearest_atom_with_the_most_spin_Å": 3.28, "neighbours": "3 N at 1.75 to 1.77 Å", "spin_on_each_atom": {"HSE06": 0.011, "DD-PBE0": 0.011, "r²SCAN": 0.011, "PBEsol": 0.016}, "spin_in_its_sphere_in_HSE06": {"s": 0.001, "p": 0.003, "d": 0.001}, "isotropic_a_MHz": {"HSE06": -9.73, "DD-PBE0": -9.89, "r²SCAN": -11.0, "PBEsol": -10.7}, "axial_b_MHz": {"HSE06": -1.37, "DD-PBE0": -1.38, "r²SCAN": -1.49, "PBEsol": -1.51}, "principal_values_in_HSE06_MHz": [-12.5, -8.42, -8.31], "axis_of_b_in_HSE06": "0.98 -0.20 0.00"}, {"nucleus": "²⁹Si", "count": 2, "place_Å": "2.53 -4.46 2.91", "from_the_nearest_atom_with_the_most_spin_Å": 5.17, "neighbours": "4 N at 1.73 to 1.74 Å", "spin_on_each_atom": {"HSE06": 0.002, "DD-PBE0": 0.002, "r²SCAN": 0.002, "PBEsol": 0.002}, "spin_in_its_sphere_in_HSE06": {"s": 0.001, "p": 0.001}, "isotropic_a_MHz": {"HSE06": -5.49, "DD-PBE0": -5.43, "r²SCAN": -6.48, "PBEsol": -8.1}, "axial_b_MHz": {"HSE06": -0.36, "DD-PBE0": -0.36, "r²SCAN": -0.4, "PBEsol": -0.45}, "principal_values_in_HSE06_MHz": [-6.22, -5.17, -5.08], "axis_of_b_in_HSE06": "-0.05 -0.47 0.88"}, {"nucleus": "¹⁴N", "count": 2, "place_Å": "-0.80 -1.26 1.27", "from_the_nearest_atom_with_the_most_spin_Å": 1.46, "neighbours": "1 C at 1.46 Å and 2 Si at 1.76 to 1.78 Å", "spin_on_each_atom": {"HSE06": 0.053, "DD-PBE0": 0.053, "r²SCAN": 0.049, "PBEsol": 0.059}, "spin_in_its_sphere_in_HSE06": {"p": 0.018}, "isotropic_a_MHz": {"HSE06": -0.21, "DD-PBE0": -0.29, "r²SCAN": 2.42, "PBEsol": -1.01}, "core's_part_of_a_in_HSE06_MHz": -1.8, "axial_b_MHz": {"HSE06": 2.91, "DD-PBE0": 2.91, "r²SCAN": 2.85, "PBEsol": 2.79}, "principal_values_in_HSE06_MHz": [5.6, -3.23, -3.0], "axis_of_b_in_HSE06": "-0.01 0.96 -0.29", "quadrupole_coupling_eQVzz/h_MHz": {"HSE06": -3.56, "DD-PBE0": -3.57, "r²SCAN": -3.54, "PBEsol": -3.27}, "η_in_HSE06": 0.93}], "agreement_between_methods": {"about": "Each is against HSE06. The overlap is 1 − Σ|s − s′|/Σ(|s| + |s′|) over all atoms, and is 1 where their spins are the same. The counts and the mean are over the shells above that have a principal value of 5 MHz or more in HSE06, and the mean is of the changes' sizes, in the principal value whose axis lies nearest to that of HSE06's largest. DD-PBE0 has nearly HSE06's share of exact exchange in this host, so their agreement is little test.", "DD-PBE0": {"overlap_of_the_atoms'_spins": 1.0, "shells_with_the_same_sign_of_a": "8 of 8", "same_strongest_shell": true, "mean_change_in_the_largest_principal_value_percent": 1}, "r²SCAN": {"overlap_of_the_atoms'_spins": 0.98, "shells_with_the_same_sign_of_a": "7 of 8", "same_strongest_shell": true, "mean_change_in_the_largest_principal_value_percent": 15}, "PBEsol": {"overlap_of_the_atoms'_spins": 0.93, "shells_with_the_same_sign_of_a": "8 of 8", "same_strongest_shell": true, "mean_change_in_the_largest_principal_value_percent": 19}}, "host_crystal": {"space_group": "P6_3/m", "primitive_cell_Å": ["0.0000 0.0000 -2.9061", "3.8027 -6.5865 0.0000", "-7.6055 0.0000 0.0000"], "supercell_matrix": [[0, 2, 1], [0, 1, -1], [-4, -1, 0]], "nearest_image_Å": 13.2}, "run_times": ["a rough start in PBEsol or PBEsol+U, an HSE06 relaxation, and the couplings in HSE06 and then in the three other methods, in VASP (167 atoms): 5,114 s on 16 vCPUs (AMD EPYC)."]}